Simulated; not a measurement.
{"formula": "LaPd2Sb2", "space_group": "P4/nmm", "property": "Mössbauer parameters", "of": {"nucleus": "121Sb"}, "method": {"name": "r²SCAN", "program": "dft", "known_error": "In our tests its isomer shifts missed 16 measured ones by 0.5 mm/s on average, and its quadrupole couplings missed 83 measured ones of various elements, three of them Sb's, by 10% in the median."}, "notes": ["The parameters are for atoms at rest. The coupling is eQVzz, for a tabulated quadrupole moment Q of −543 mb (Stone, IAEA, INDC(NDS)-0833, 2021). A site's number counts its element's sites in the structure's order.", "The isomer shift is against InSb, from the density at the nucleus by a straight line that is fitted to measured shifts. In our tests that line put InSb itself at +0.47 mm/s, and not at zero. How well it ranks similar crystals hasn't been tested.", "Spin–orbit coupling is left out, which can move the gradients at and beside Sb. In our tests it moved some heavy elements' by next to nothing, and Bi's in Bi₂Se₃ by over half."], "caution": "The crystal's structure or ground state is in some doubt; see the notes after the results.", "structure": {"origin_choice": 2, "cell": {"a": 4.684, "c": 10.472}, "sites": [["La", "2c", 0.25, 0.25, 0.2416], ["Pd", "2a", 0.75, 0.25, 0], ["Pd", "2c", 0.25, 0.25, 0.624], ["Sb", "2b", 0.75, 0.25, 0.5], ["Sb", "2c", 0.25, 0.25, 0.8728]], "relaxed_in": "r²SCAN", "starting_structure": "a calculated one from the Materials Project"}, "values": {"sites": {"Sb1": {"isomer_shift_mm_per_s": -0.43, "quadrupole_coupling_mm_per_s": 8.33, "Vzz_1e21_V_per_m2": -19.0, "asymmetry": 0, "Vzz_axis": "along c"}, "Sb2": {"isomer_shift_mm_per_s": 1.76, "quadrupole_coupling_mm_per_s": -0.76, "Vzz_1e21_V_per_m2": 1.73, "asymmetry": 0, "Vzz_axis": "along c (towards a neighbouring Pd)"}}, "mean_isomer_shift_mm_per_s": 0.67}, "ground_state": {"method": "r²SCAN", "program": "dft", "energy_above_hull_meV_per_atom": 0, "magnetic_order": "none"}, "notes_on_the_results": {"notes": ["By Löwdin's projections, Sb1's valence shell holds 1.64 s and 3.43 p electrons, of which the p orbital along the axis of Vzz holds 1.29 electrons, and the two across it 1.07 each on average; Sb2's valence shell holds 1.54 s and 3.63 p electrons, of which the p orbital along the axis of Vzz holds 1.19 electrons, and the two across it 1.22 each on average. These counts move charge from anions to cations, so they compare only between sites with like neighbours, and to about 0.03 electron. They can explain a change of tens of percent in a gradient, but no smaller one. In a few test crystals an s electron was worth about −19 mm/s of shift, and a p electron +1.", "The remaining notes are on the crystal's structure and ground state.", "Learned potentials relaxed some other structures of this formula and put them higher, and DFT didn't calculate them, so one may still be lower."]}, "run_times": {"this_property": ["r²SCAN single point with electric field gradients (10 atoms, 1,690 k-points): 15 s on 16 vCPUs (AMD EPYC).", "r²SCAN single point with electric field gradients (10 atoms, 784 k-points): 17 s on 4 vCPUs (AMD EPYC).", "r²SCAN single point (10 atoms, 384 k-points): 24 s on 4 vCPUs (Intel Xeon).", "Together these used 6.7 vCPU-minutes."]}}